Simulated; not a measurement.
{"formula": "La2ZnSe", "space_group": "Cmcm", "property": "orbital make-up of the electronic states", "method": {"name": "r²SCAN+rVV10, with Löwdin's projections of the states", "program": "our DFT code", "known_error": "In our tests on 61 crystals, our DFT code and VASP agreed within 0.05 eV on a centre and 1 point on a share nine times in ten, but another choice of orbitals often changes a share by 10 to 60% of itself, and typically moves a centre by 0.1 eV, or by 0.3 for an early metal's d and 0.7 for a metal's p."}, "notes": ["Our DFT code projects the states on free atoms' orbitals, made orthogonal by Löwdin's method, and our own script averages over energy, so counts and shares are approximate.", "A shell's centre is the mean energy of the middle 80% of its filled states, over all its element's atoms, and its marks are the means around their 10% and 90% points. Its count includes its share of the bonds, so a formally empty shell has one too.", "In our tests against measurement (in arXiv:1505.05245 and arXiv:2007.11150), r²SCAN put the d states of Zn and Cd 1.6 to 3.2 eV too high.", "Energies are from the Fermi level, and states are counted down to −12 eV, or −17 for La 5d, Zn 3d and Se 4p. A shell may have gaps between its marks, so its centre is a mean and needn't be a level. Weight in a distant band can pull a mark far out, and the centre too.", "Densities of states are of both spins, and are converged to about 5%, except beside narrow peaks and in dips. Those at the Fermi level are averaged over about 0.1 eV, so beside a steep edge they take in its tail.", "The rest of the states lies in shells that aren't named, such as most elements' outer s, or in no orbital, as between the atoms. Most metals' empty p shells aren't projected on, so their neighbours' counts and shares take in part of that weight.", "The d shell of La is wide enough to take in part of the neighbours' states, so its weight in the filled states and at the Fermi level can be too high.", "The f shell of La is empty in the free atom, so its count is mixed in from other states, and its weight in the filled states and at the Fermi level depends much on the projection.", "These states are calculated without spin–orbit coupling, which would split Se 4p.", "The remaining notes are on the crystal's structure and ground state.", "r²SCAN+rVV10 can give a metal moments that are too large, or that the real one lacks, and can choose the wrong order."], "structure": {"cell": {"a": 4.184, "b": 24.428, "c": 4.422}, "sites": [["La", "4c", 0, 0.0682, 0.25], ["La", "4c", 0, 0.3159, 0.25], ["Zn", "4c", 0, 0.4651, 0.25], ["Se", "4c", 0, 0.1923, 0.25]], "relaxed_in": "r²SCAN+rVV10", "starting_structure": "a calculated one from the Alexandria database"}, "values": {"filled_shells": {"La 5d": {"electrons_per_atom": 2.3, "centre_eV": -2.08, "lower_mark_eV": -6.1, "upper_mark_eV": -0.3}, "La 4f": {"electrons_per_atom": 0.2, "centre_eV": -1.86, "lower_mark_eV": -4.5, "upper_mark_eV": -0.2}, "Zn 3d": {"electrons_per_atom": 9.9, "centre_eV": -7.13, "lower_mark_eV": -7.3, "upper_mark_eV": -6.9}, "Se 4p": {"electrons_per_atom": 4.4, "centre_eV": -4.3, "lower_mark_eV": -5.1, "upper_mark_eV": -3.6}}, "states_at_the_fermi_level_per_eV_per_atom": 0.57, "mean_states_per_eV_per_atom_in_ranges_from_the_fermi_level": {"−1.5 to 0 eV": 0.63, "−0.3 to 0 eV": 0.63, "0 to 0.3 eV": 0.78, "0 to 1.5 eV": 1.05}, "shares_at_the_fermi_level_percent": {"La 5d": 67, "La 4f": 9, "Se 4p": 2, "the rest": 21}, "states_at_the_fermi_level_per_eV_per_atom_of_its_element": {"La 5d": 0.76, "La 4f": 0.1, "Zn 3d": 0.01, "Se 4p": 0.055}}, "ground_state": {"method": "r²SCAN+rVV10", "program": "our DFT code", "energy_above_hull_meV_per_atom": 47, "magnetic_order": "antiferromagnetic"}, "notes_on_the_results": {"notes": ["Within 1.5 eV of the Fermi level the density of states, per eV and atom and averaged over about 0.1 eV, is highest (3.61) at the upper end of that range. Within 1.5 eV of the Fermi level it is lowest (0.16) at the lower end of that range."]}, "run_times": {"this_property": ["Our DFT code, r²SCAN+rVV10 single point with density of states (16 atoms, 216 k-points, 720-point k-mesh for the density of states, spin-polarised): 2.8 min on 16 vCPUs (AMD EPYC)."]}}